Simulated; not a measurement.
{"formula": "KLaCdO3", "space_group": "P2_1/m", "property": "orbital make-up of the electronic states", "method": {"name": "r²SCAN, with Löwdin's projections of the states", "program": "our DFT code", "known_error": "In our tests on 61 crystals, our DFT code and VASP agreed within 0.05 eV on a centre and 1 point on a share nine times in ten, but another choice of orbitals often changes a share by 10 to 60% of itself, and typically moves a centre by 0.1 eV, or by 0.3 for an early metal's d and 0.7 for a metal's p."}, "notes": ["Our DFT code projects the states on free atoms' orbitals, made orthogonal by Löwdin's method, and our own script averages over energy, so counts and shares are approximate.", "A shell's centre is the mean energy of the middle 80% of its filled states, over all its element's atoms, and its marks are the means around their 10% and 90% points. Its count includes its share of the bonds, so a formally empty shell has one too.", "What a shell has below the lowest energy that is counted, as in the 2s bands of N, O and F, is left out, so its count can be short.", "In our tests against measurement (in arXiv:1505.05245 and arXiv:2007.11150), r²SCAN put the d states of Zn and Cd 1.6 to 3.2 eV too high.", "Energies are from the valence-band top, and states are counted down to −12 eV, or −17 for K 3p and Cd 4d. A shell may have gaps between its marks, so its centre is a mean and needn't be a level. Weight in a distant band can pull a mark far out, and the centre too.", "The shares of the highest filled and the lowest empty state are means over any states that are degenerate with them. Those within 0.3 eV can differ, since a flatter band nearby can outweigh that state.", "The d shell of La is wide enough to take in part of the neighbours' states, so its weight in the filled states can be too high.", "The f shell of La is empty in the free atom, so its count is mixed in from other states, and its weight in the filled states depends much on the projection.", "The remaining notes are on the crystal's structure and ground state.", "The gap in r²SCAN is typically 20 to 30% too narrow, by our tests."], "caution": "Some of these results are doubtful; see the notes after them.", "values": {"filled_shells": {"K 3p": {"electrons_per_atom": 5.9, "centre_eV": -12.1, "lower_mark_eV": -12.4, "upper_mark_eV": -12.0}, "La 5d": {"electrons_per_atom": 1.2, "centre_eV": -1.81, "lower_mark_eV": -3.0, "upper_mark_eV": -0.8}, "La 4f": {"electrons_per_atom": 0.3, "centre_eV": -0.86, "lower_mark_eV": -2.1, "upper_mark_eV": -0.2}, "Cd 4d": {"electrons_per_atom": 10.0, "centre_eV": -6.49, "lower_mark_eV": -6.7, "upper_mark_eV": -5.9}, "O 2p": {"electrons_per_atom": 5.0, "centre_eV": -1.19, "lower_mark_eV": -2.6, "upper_mark_eV": -0.2}}, "shares_within_0.3_eV_of_the_valence_band_top_percent": {"O 2p": 88, "Cd 4d": 4, "La 4f": 2, "La 5d": 1, "the rest": 5}, "shares_within_0.3_eV_of_the_conduction_band_bottom_percent": {"O 2p": 18, "La 5d": 2, "La 4f": 1, "the rest": 80}, "shares_of_the_highest_filled_state_percent": {"O 2p": 89, "Cd 4d": 3, "La 4f": 1, "the rest": 6}, "shares_of_the_lowest_empty_state_percent": {"O 2p": 14, "La 5d": 1, "the rest": 84}}, "structure": {"cell": {"a": 6.272, "b": 3.611, "c": 8.519, "beta": 91.3}, "sites": [["K", "2e", 0.0782, 0.25, 0.1668], ["La", "2e", 0.4213, 0.25, 0.8125], ["Cd", "2e", 0.7684, 0.25, 0.5058], ["O", "2e", 0.1018, 0.25, 0.6418], ["O", "2e", 0.4261, 0.25, 0.3473], ["O", "2e", 0.6946, 0.25, 0.0228]], "relaxed_in": "r²SCAN", "starting_structure": "a calculated one from the Alexandria database"}, "ground_state": {"method": "r²SCAN", "program": "our DFT code", "energy_above_hull_meV_per_atom": 54, "magnetic_order": "none"}, "notes_on_the_results": {"notes": ["The highest energy at which K 3p holds most of the states is −11.91 eV, and the next band begins 5.10 eV above that.", "The rest of the states lies in shells that aren't named, such as most elements' outer s, or in no orbital, as between the atoms. At the conduction-band bottom it is so large that the named shells are a poor description. Most metals' empty p shells aren't projected on, so their neighbours' counts and shares take in part of that weight."]}, "run_times": {"this_property": ["Our DFT code, r²SCAN single point with density of states (12 atoms, 84 k-points, 945-point k-mesh for the density of states): 26 s on 16 vCPUs (Intel Xeon)."]}}